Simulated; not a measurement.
{"formula": "LaHf2Zn9", "space_group": "R-3m", "property": "magnetic moments under pressure", "method": {"name": "r²SCAN, from cells of slightly less and more volume with the shape and atoms relaxed, at 0 K", "program": "dft", "known_error": "In our tests of r²SCAN on three strongly magnetic metals, the net moment's fall with pressure was within 12% of the measured one in two of them, but three times too small in YFe₂, and in 29 crystals whose d ln m/d ln V was 1 or more, another meta-GGA found no magnetic order in half, and typically differed by a factor of two in the rest."}, "notes": ["The values leave out spin–orbit coupling.", "The remaining notes are on the crystal's structure and ground state.", "r²SCAN can give a metal moments that are too large, or that the real one lacks, and can choose the wrong order."], "values": {"log_moment_slope_with_log_volume": 0.26, "hydrostatic_bulk_modulus_GPa": 101}, "structure": {"cell": {"a": 5.265, "c": 25.238}, "sites": [["La", "3a", 0, 0, 0], ["Hf", "6c", 0, 0, 0.1455], ["Zn", "3b", 0, 0, 0.5], ["Zn", "6c", 0, 0, 0.3356], ["Zn", "18h", 0.1628, 0.8372, 0.2468]], "relaxed_in": "r²SCAN", "starting_structure": "a calculated one from the Alexandria database"}, "ground_state": {"method": "r²SCAN", "program": "dft", "energy_above_hull_meV_per_atom": 10, "magnetic_order": "ferromagnetic"}, "notes_on_the_results": {"notes": ["With 2% less and more volume (steps of 0.02 in ln V), and the shape and atoms relaxed, in the same magnetic order, the pressure changes by +2.11 and −1.92 GPa, which is a bulk modulus of 101 GPa. Each 1% of volume changes a by 0.33% and c by 0.34%.", "The integral of the spin density's size, which is 0.17 μB per atom, changes by −0.52% when squeezed and by +0.52% when stretched, so d ln m/d ln V is 0.26. The net moment changes by −0.004 and +0.004 μB per formula unit."]}, "run_times": {"this_property": ["r²SCAN relaxation in a fixed cell, 5 runs (12 atoms, 500 k-points, spin-polarised): from 14 s (1 step) to 83 s (3 steps) on 16 vCPUs, summing to 4.1 min."]}}